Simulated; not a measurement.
{"material": "amorphous Ge₄₀Sb₂₉Se₃₁", "nominal_atomic_percent": {"Ge": 40.0, "Sb": 29.0, "Se": 31.0}, "how_its_cells_were_made": "A learned potential (a NEP) cooled 6 melts of about 100 atoms (starting temperature 1200 K) at 0.7 K/ps, under 0.3 GPa, and another, PET-MAD, annealed them. VASP, in r²SCAN+rVV10 without spin, then relaxed each glass's atoms and volume at 0 K. The melts were cooled under a load, which was chosen to bring six trial glasses near their measured densities. So fast a quench leaves more disorder than a real glass has, and the composition may really crystallise or unmix.", "cell": "Number 2 of 6. One cell's values scatter about the glass's.", "atoms_in_the_cell": {"Ge": 41, "Sb": 30, "Se": 32}, "structure": {"method": "A learned potential's quench, last relaxed in r²SCAN+rVV10 by our DFT code.", "cubic_cell_side_angstrom": 14.186, "positions_angstrom": {"Ge": [[11.06, 12.32, 12.07], [13.65, 6.51, 5.1], [1.46, 6.26, 14.04], [12.39, 5.29, 12.21], [12.84, 1.81, 11.43], [7.0, 11.86, 11.03], [7.95, 6.81, 7.15], [2.58, 1.98, 2.06], [0.61, 12.23, 13.16], [14.14, 1.4, 5.35], [9.18, 1.83, 2.03], [10.44, 12.58, 0.24], [2.96, 5.16, 9.04], [6.91, 10.7, 6.9], [6.42, 8.36, 13.37], [8.82, 9.1, 6.87], [13.18, 13.53, 11.74], [0.62, 5.17, 11.95], [5.8, 14.05, 5.17], [5.96, 10.55, 9.19], [0.88, 3.11, 3.64], [12.11, 14.12, 8.27], [0.31, 13.81, 0.82], [3.01, 11.49, 12.55], [1.64, 3.92, 7.25], [8.0, 2.59, 4.08], [9.22, 12.97, 10.59], [0.38, 13.34, 4.39], [1.14, 6.55, 10.0], [4.33, 6.9, 7.91], [7.24, 1.25, 12.91], [8.34, 10.6, 2.46], [12.17, 13.65, 1.69], [1.34, 8.63, 13.19], [5.65, 13.79, 11.95], [2.34, 1.1, 12.33], [5.66, 8.13, 9.68], [7.24, 4.82, 13.16], [4.36, 3.33, 10.18], [13.28, 6.32, 8.64], [13.63, 6.26, 1.28]], "Sb": [[8.0, 6.91, 9.82], [13.48, 10.27, 9.51], [13.46, 10.08, 14.06], [3.58, 11.72, 9.2], [9.17, 4.27, 0.88], [10.86, 9.85, 5.31], [5.68, 5.03, 1.24], [0.15, 13.08, 9.4], [8.1, 5.16, 3.44], [4.81, 10.32, 5.22], [0.93, 11.36, 6.07], [4.18, 0.33, 9.84], [3.52, 12.54, 6.49], [5.79, 6.15, 5.76], [8.11, 13.11, 6.74], [8.19, 13.92, 0.76], [11.77, 9.79, 11.78], [1.79, 9.07, 10.53], [5.27, 8.66, 1.61], [6.26, 11.46, 1.06], [2.1, 7.57, 4.72], [6.78, 0.73, 8.64], [8.6, 2.71, 6.74], [5.26, 2.27, 0.45], [10.35, 12.05, 8.32], [8.75, 1.46, 10.64], [5.91, 3.57, 7.17], [6.83, 4.22, 9.9], [10.6, 7.84, 3.16], [10.9, 5.21, 4.44]], "Se": [[7.54, 8.52, 3.26], [9.38, 11.85, 4.21], [2.46, 4.36, 5.01], [5.23, 12.33, 3.47], [13.21, 4.19, 2.4], [3.97, 13.49, 13.72], [12.83, 12.1, 3.35], [9.53, 9.34, 9.14], [2.96, 5.36, 1.45], [2.02, 13.6, 2.56], [8.37, 7.05, 13.33], [2.72, 8.52, 7.08], [12.8, 8.0, 6.97], [11.78, 6.76, 14.0], [3.72, 3.18, 12.66], [11.38, 6.01, 10.16], [5.69, 1.9, 3.79], [13.47, 4.36, 7.26], [11.44, 1.44, 2.73], [9.8, 5.21, 6.89], [1.51, 1.5, 7.2], [11.58, 3.16, 12.97], [11.91, 0.79, 6.02], [0.92, 1.88, 0.15], [4.67, 7.75, 11.85], [1.62, 10.07, 3.96], [2.9, 9.9, 0.34], [11.73, 2.04, 9.35], [7.67, 10.43, 12.87], [0.76, 2.98, 10.91], [10.28, 10.29, 1.07], [13.3, 8.05, 2.9]]}}, "density": {"method": "The volume that VASP's r²SCAN+rVV10 gave after the learned potential's quench.", "known_error": "It was about 4% under the measured density in 32 chalcogenide glasses and films.", "g_per_cm3": 5.33}, "thermal_conductivity": {"method": "Calculated by the harmonic theory of Allen and Feldman, in r²SCAN+rVV10 without spin, by our plane-wave PAW DFT code. That relaxed the cell's atoms again at its volume, to 0.003 eV/Å, and found its force constants by perturbation theory, at 300 eV and Γ. They were interpolated to 4×4×4 wavevectors. The long-ranged forces of the Born charges are left out in this cell, where the filled and empty levels at that k-point, which may be a defect's, lie within 0.5 eV, and the levels there are smeared by 0.05 eV. A mode's diffusivity sums its couplings to the others by the heat flux, and we gave that sum's delta function a Gaussian's standard deviation of 0.39 meV, which is four spacings of the lower half of the modes. The modes have Bose–Einstein statistics, and the structure is frozen at every temperature. Anharmonicity, the long free paths of sound waves, any electrons' heat and a film's interfaces are left out.", "known_error": "It usually reads low, and it failed its check on changes. For about 35 chalcogenide glasses and films at room temperature, it gave a median of about 0.75 of the measured value, and 0.6 to 1.15 for eight in ten. Most bulk selenides read about 0.7, as did Ge₂Sb₂Te₅, the best-measured film, while one laboratory's films and two Te-rich glasses mostly read high. It followed the changes among bulk Ge–Ga–Se glasses, but among like tellurides it did worse than assuming none. Other temperatures are unchecked, and many such glasses soften or crystallise below 600 K.", "at_300_k_w_per_m_k": 0.19, "along_x_y_and_z_at_300_k_w_per_m_k": [0.168, 0.197, 0.205], "by_temperature_w_per_m_k": {"100 K": 0.173, "150 K": 0.183, "200 K": 0.187, "250 K": 0.189, "300 K": 0.19, "400 K": 0.191, "500 K": 0.192, "600 K": 0.192}}, "run_times": ["r²SCAN+rVV10 relaxation, perturbation theory and Allen–Feldman sums in our DFT code (103 atoms): 1,193 s on 16 vCPUs (AMD EPYC)."]}